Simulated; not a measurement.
{"series": "HI* → H* + I* on CoAl(110)", "what_changes": "the layer that covers the face", "about": "These values are gathered from the members' own records, and the series may have further members that aren't given here. A pair of members is compared in the methods that have both. The methods disagree on it if two put it in opposite orders, each by more than any stated margin, and it's otherwise too close to tell if one is within that margin. Signs are counted likewise. A percentage is null where the mean size is within the margin. Agreement between methods doesn't show that they're right.", "quantities": [{"quantity": "the top above the free molecule, in eV", "methods_and_checks": ["Plane-wave PAW DFT. rev-vdW-DF2 made the structures and vibrations, from starts that learned potentials proposed, and r²SCAN+rVV10, optB88-vdW and RPBE are single points on those structures. optB88-vdW is close kin to rev-vdW-DF2, so their agreement shows little. RPBE has no dispersion, so it binds large fragments too weakly, to the slab and to each other. A star marks what is adsorbed. Energies are electronic, with no zero-point energy unless they say so. PET-MAD ran with D3 dispersion. A covered cell keeps its whole layer, and no barrier to getting through that is counted. Against 15 barriers of small molecules on Ru, Rh, Ir and NiAl, derived from measurements (three are those of functionals that match molecular beams, one of them RPBE), the mean absolute error was 0.41 eV (46% of the mean size) in rev-vdW-DF2, 0.50 (55%) in r²SCAN+rVV10, 0.35 (39%) in optB88-vdW and 0.16 (18%) in RPBE. On average rev-vdW-DF2 put the 7 from the gas 0.56 eV (77%) too low, the 5 splittings on the surface 0.29 eV (31%) too low and the 3 recombinations 0.28 eV (22%) too high. In rev-vdW-DF2, 29 differences between them of over 0.2 eV (0.87 on average) were 58% off, and 86% had the right sign. So rev-vdW-DF2 missed our pass mark (0.2 eV and 25%, with differences under 50% off and 85% right in sign). RPBE met it. Trends between faces are barely tested. No measured case had a halogen, a precursor or a large ligand, or was on Mo or a silicide. That check is of clean faces. Among spectators only two values were checked, water's binding among O on Ru and CO's barrier to burning among O on Rh (with 0.44 of a layer, against the measured 0.5), and the mean absolute error was 0.18 eV (20% of the mean size) in rev-vdW-DF2, 0.33 (37%) in r²SCAN+rVV10, 0.18 (21%) in optB88-vdW and 0.27 (30%) in RPBE. These are too few for a pass."], "members": [{"member": "none", "note": "The saddle's mode hardly changes the reacting I–H distance, so it's mainly another motion, such as a turn, a slide or an approach to the slab.", "rev-vdW-DF2": -0.63, "r²SCAN+rVV10": -0.74, "optB88-vdW": -0.59, "RPBE": -0.07}, {"member": "I*, 3 in the cell, or 3.3 a nm²", "note": "The saddle's mode hardly changes the reacting I–H distance, so it's mainly another motion, such as a turn, a slide or an approach to the slab. Its own record lists doubts.", "rev-vdW-DF2": -0.78, "r²SCAN+rVV10": -0.9, "optB88-vdW": -0.76, "RPBE": -0.11}], "agreement": {"margin": 0.05, "all methods but RPBE": {"on_each_member's_sign": {"agree": 2, "disagree": 0}, "on_each_pair's_order": {"agree": 1, "disagree": 0}}, "all methods": {"on_each_member's_sign": {"agree": 2, "disagree": 0}, "on_each_pair's_order": {"agree": 0, "disagree": 0, "too_close_to_tell": 1}}, "r²SCAN+rVV10 against rev-vdW-DF2": {"on_each_member's_sign": {"agree": 2, "disagree": 0}, "on_each_pair's_order": {"agree": 1, "disagree": 0}, "mean_difference": -0.115, "mean_absolute_difference_as_percent_of_the_mean_size": 16.3, "mean_absolute_difference_in_changes_between_members_as_percent_of_their_mean_size": 6.7}, "optB88-vdW against rev-vdW-DF2": {"on_each_member's_sign": {"agree": 2, "disagree": 0}, "on_each_pair's_order": {"agree": 1, "disagree": 0}, "mean_difference": 0.03, "mean_absolute_difference_as_percent_of_the_mean_size": 4.3, "mean_absolute_difference_in_changes_between_members_as_percent_of_their_mean_size": 13.3}, "RPBE against rev-vdW-DF2": {"on_each_member's_sign": {"agree": 2, "disagree": 0}, "on_each_pair's_order": {"agree": 0, "disagree": 0, "too_close_to_tell": 1}, "mean_difference": 0.615, "mean_absolute_difference_as_percent_of_the_mean_size": 87.2, "mean_absolute_difference_in_changes_between_members_as_percent_of_their_mean_size": 73.3}}}]}